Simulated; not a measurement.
{"formula": "Ba2ZnO3", "space_group": "C2/c", "property": "point defect", "of": {"defect": "interstitial O"}, "method": {"name": "HSE06 supercell at one k-point, with the atoms held where r²SCAN left them after a search in PBEsol, and corrected for its size", "program": "VASP 6.6.1, with our DFT code for the band gap and the permittivities, and pydefect 0.10.1 for the correction", "known_error": "This sort of defect wasn't checked systematically, but donors' levels deeper than 0.1 eV were 0.3 eV from measured ones on average, and anion vacancies' 0.5 eV."}, "notes": ["Charges from 0 to −2 were calculated, in a supercell of 72 atoms whose images lie 10.5 Å apart. There, at one mean-value k-point, away from Γ, VASP relaxed nine defect structures with PBEsol, and then, with r²SCAN, the best at each charge that the defect held. A relaxation stops, often at its first step in the second functional, once it is predicted to gain under 4 meV more in the first or 8 meV in the second, and that gain is counted. One that runs out of steps may have up to 50 meV left. The size correction (after Kumagai and Oba) uses a static permittivity of 17 to 22 by axis.", "Only its likeliest places were calculated, so a lower one may have been missed. Only the nearest neighbours are listed, so longer bonds may be left out.", "The remaining notes are on the crystal's structure and ground state.", "The gap in r²SCAN is typically 20 to 30% too narrow, by our tests."], "caution": "Some of these results are doubtful; see the notes after them.", "values": {"host_band_gap_eV": 4.41, "stable_charges": [0, -2], "further_charges_may_be_stable": true, "transition_levels": [{"charges": "0/-2", "above_valence_band_eV": 2.22, "below_conduction_band_eV": 2.19}]}, "structure": {"cell": {"a": 5.849, "b": 11.374, "c": 12.585, "beta": 93.29}, "sites": [["Ba", "8f", 0.2336, 0.2051, 0.3474], ["Ba", "8f", 0.2409, 0.1037, 0.925], ["Zn", "8f", 0.2294, 0.4983, 0.8362], ["O", "4e", 0, 0.003, 0.25], ["O", "4e", 0, 0.4063, 0.25], ["O", "8f", 0.1818, 0.3297, 0.8669], ["O", "8f", 0.2271, 0.0985, 0.5352]], "relaxed_in": "r²SCAN", "starting_structure": "a measured one from the Crystallography Open Database"}, "ground_state": {"method": "r²SCAN", "program": "our DFT code", "energy_above_hull_meV_per_atom": 0, "magnetic_order": "none"}, "notes_on_the_results": {"notes": ["VASP then ran HSE06 on three of the defect's structures and on the perfect cell, with the atoms held. Those are the states that were stable in r²SCAN or might become so, and the hybrid hasn't tested any other charge. The valence-band top is the perfect cell's highest level, moved by r²SCAN's step from its k-point to the true top, and the gap of 4.4 eV is HSE06's by our DFT code.", "As the Fermi level rises through the gap, the defect's charge goes from 0 to −2. (0/−2) lies 2.22 eV above the valence-band top and 2.19 eV below the conduction-band bottom. It takes more than one electron at once, but there the charge −1 lies 0.09 eV higher, so near that a negative U isn't shown. No positive state was found to be stable in the gap.", "Counting from the valence-band top, the study from r²SCAN's energies, in the same gap, has (0/−1) at 2.10 eV; (−1/−2) at 2.21 eV.", "At a charge of −2, it has 4 Ba at 2.47 to 2.55 Å, 2 Zn at 2.50 Å and 4 O at 2.61 to 3.02 Å, and one O atom has moved 0.8 Å away from it. At a charge of 0, it has 1 O at 1.49 Å.", "At a charge of 0, HSE06 leaves a force of 0.9 eV/Å, net of any in the perfect cell, on an atom, so that state might gain up to some tenths of an eV by relaxing.", "No run was made at a positive charge, since the search stops where PBEsol shows no level of the defect's own for more holes, so such a state isn't ruled out.", "HSE06 often makes so wide a gap too narrow, by a few tenths of an eV or, in the widest, by over 2 eV, so levels may lie further from one edge or both than is given, and one just inside the true gap may be missed."]}, "run_times": {"this_property": ["Our DFT code, r²SCAN single point (24 atoms, 24 k-points): 13 s on 4 vCPUs (AMD EPYC).", "Our DFT code, HSE06 single point with band energies (24 atoms, 20 k-points, bands at 1 k-point): 2.6 min on 16 vCPUs (AMD EPYC).", "Our DFT code, r²SCAN single point with band energies (24 atoms, 50 k-points, bands at 4 k-points): 10 s on 16 vCPUs (AMD EPYC).", "Our DFT code, r²SCAN DFPT Γ-point phonons, permittivity and Born charges with their ground state (24 atoms, 24 k-points, further k-points of its own for the field's response): 72 s on 16 vCPUs (AMD EPYC).", "pydefect, finite-size charge corrections, 8 runs: 2 to 3 s each on 4 vCPUs, summing to 19 s.", "Its runs, timed or not, include those on the perfect crystal, and the semilocal search for the defect's structures."]}}